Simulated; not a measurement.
{"formula": "Y6WO12", "space_group": "R-3", "property": "core-level binding energy in X-ray photoemission", "of": {"line": "Y 3d5/2"}, "method": {"name": "HSE06 without the valence electrons' spin–orbit coupling, with a core electron taken out of one atom in a supercell of 38 atoms, and the valence electrons relaxed (ΔSCF)", "program": "dft", "known_error": "In our tests without moments, this calculation in HSE06 put 15 measured lines of elements past Ti too low by 0.4 to 2.8 eV, so only differences between one element's crystals should be set against measurements."}, "notes": ["The hole leaves the supercell charged. The DFT code adds 0.61 eV for its periodic images, with the electrons' permittivity of 4.1 to 4.3 that it gives in r²SCAN.", "Counted from the valence band's top, an energy tells as much of that top as of the atom's charge, and a spectrum that is counted from the Fermi level would lie higher.", "The energies are the calculation's own, with no measured line to set their scale. In the supercell, the DFT code's search for a lower state of the electrons was off. Satellites, vibrations and surfaces are left out.", "The remaining notes are on the crystal's structure and ground state.", "In a wide-gap oxide of Ti, V, Nb, Ta, Mo or W, the gap in r²SCAN is typically 0 to 15% below the measured edge of absorption, by our tests."], "values": {"binding_energy_from_the_valence_band_top_eV": 152.94, "counted_from": "the valence band's top"}, "structure": {"cell": {"a": 9.762, "c": 9.324}, "sites": [["Y", "18f", 0.0419, 0.2545, 0.6439], ["W", "3a", 0, 0, 0], ["O", "18f", 0.0318, 0.2234, 0.4002], ["O", "18f", 0.0374, 0.1824, 0.8878]], "relaxed_in": "r²SCAN", "starting_structure": "a measured one from the Crystallography Open Database"}, "ground_state": {"method": "r²SCAN", "program": "dft", "energy_above_hull_meV_per_atom": 0, "magnetic_order": "none"}, "notes_on_the_results": {"notes": ["The same calculation in plain r²SCAN gives 154.99 eV. Part of that difference is the core's own, and alike in all of the element's crystals."]}, "run_times": {"this_property": ["HSE06 single point (19 atoms, 18 k-points): 10 s on 16 vCPUs (AMD EPYC).", "r²SCAN DFPT permittivity and Born charges with their ground state (19 atoms, 54 k-points, 54-point k-mesh for the density and further k-points of its own for the field's response): 11 s on 16 vCPUs (AMD EPYC).", "pydefect, image-charge correction: 2 s on 4 vCPUs (Intel Xeon).", "HSE06 ΔSCF core-level binding energy from a ground state and a spin-polarised core-hole run (38 atoms, 9 k-points): 8.3 min on 16 vCPUs (AMD EPYC).", "r²SCAN single point (19 atoms, 18 k-points): 8 s on 4 vCPUs (AMD EPYC).", "r²SCAN ΔSCF core-level binding energy from a ground state and a spin-polarised core-hole run (38 atoms, 9 k-points): 34 s on 16 vCPUs (AMD EPYC).", "Together these used 2.5 vCPU-hours."]}}